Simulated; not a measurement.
{"formula": "Ta4InC2S", "space_group": "P-6m2", "property": "electric field gradients and quadrupole couplings", "method": {"name": "r²SCAN", "program": "dft", "known_error": "In our tests on 74 crystals, 83 quadrupole couplings of various elements lay typically 10% from the measured ones, and within 25% four times in five, though small ones can be far off."}, "notes": ["The gradients are for atoms at rest. Vzz is the tensor's principal value of largest size. A coupling is the size of eQVzz/h, for the isotope's tabulated quadrupole moment Q (Stone, IAEA, INDC(NDS)-0833, 2021). A site's number counts its element's sites in the structure's order.", "Spin–orbit coupling is left out, which can move the gradients at and beside Ta and In. In our tests it moved some heavy elements' by next to nothing, and Bi's in Bi₂Se₃ by over half."], "caution": "Some of these results are doubtful; see the notes after them.", "values": {"sites": {"Ta1": {"Vzz_1e21_V_per_m2": 3.43, "asymmetry": 0.0, "isotope": "181Ta", "quadrupole_coupling_size_MHz": 263, "highest_NQR_line_MHz": 56.3}, "Ta2": {"Vzz_1e21_V_per_m2": 7.52, "asymmetry": 0.0, "isotope": "181Ta", "quadrupole_coupling_size_MHz": 576, "highest_NQR_line_MHz": 123}, "In": {"Vzz_1e21_V_per_m2": -21.2, "asymmetry": 0.0, "Vzz_axis": "along c", "isotope": "115In", "quadrupole_coupling_size_MHz": 395, "highest_NQR_line_MHz": 65.8}, "C": {"Vzz_1e21_V_per_m2": 0.31, "asymmetry": 0.0}, "S": {"Vzz_1e21_V_per_m2": 4.81, "asymmetry": 0.0, "isotope": "33S", "quadrupole_coupling_size_MHz": 8.07, "highest_NQR_line_MHz": 4.04}}}, "structure": {"cell": {"a": 3.23, "c": 12.91}, "sites": [["Ta", "2g", 0, 0, 0.3614], ["Ta", "2h", "1/3", "2/3", 0.1847], ["In", "1a", 0, 0, 0], ["C", "2i", "2/3", "1/3", 0.2711], ["S", "1d", "1/3", "2/3", 0.5]], "relaxed_in": "r²SCAN", "starting_structure": "a calculated one from the Open Quantum Materials Database"}, "ground_state": {"method": "r²SCAN", "program": "dft", "energy_above_hull_meV_per_atom": 100, "magnetic_order": "none"}, "notes_on_the_results": {"notes": ["By Löwdin's projections, In's p orbital along the axis of Vzz holds 1.02 electrons, and the two across it 0.66 each on average. These counts move charge from anions to cations, so they compare only between sites with like neighbours, and to about 0.03 electron. In our tests such counts followed large changes of a gradient, but not always those of about 10%.", "At Ta1, Ta2, C and S, a coarser mesh of k-points may change the gradient by up to a quarter, or by 0.04 × 10²¹ V/m² where it is small."]}, "run_times": {"this_property": ["r²SCAN single point with electric field gradients (8 atoms, 4,375 k-points): 14 s on 16 vCPUs (AMD EPYC).", "r²SCAN single point with electric field gradients (8 atoms, 2,000 k-points): 31 s on 4 vCPUs (Intel Xeon).", "r²SCAN single point (8 atoms, 900 k-points): 25 s on 4 vCPUs (Intel Xeon).", "Together these used 7.5 vCPU-minutes."]}}